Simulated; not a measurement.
{"series": "on several surfaces: first SiH₂Cl₂ dissociates at its bond to Cl; and in this step the fragment gives Cl to the face", "what_changes": "the surface", "about": "These values are gathered from the members' own records, and the series may have further members that aren't given here. A pair of members is compared in the methods that have both. The methods disagree on it if two put it in opposite orders, each by more than any stated margin, and it's otherwise too close to tell if one is within that margin. Signs are counted likewise. A percentage is null where the mean size is within the margin. Agreement between methods doesn't show that they're right.", "quantities": [{"quantity": "the barrier from the lowest earlier minimum on the surface to the saddle, in eV", "methods_and_checks": [{"for": ["bare Al(111)", "bare Cu(111)", "bare Ir(111)", "bare Mo(110)", "bare Pt(111)", "bare Ru(0001)", "bare Ta(110)", "bare W(110)"], "about": "Plane-wave PAW DFT on slabs in the DFT code, with no zero-point terms. A learned potential proposed the structures, r²SCAN+rVV10 converged them, and any other method is a single point on those. This sort of step hasn't been checked against measurements. Where 17 of our saddles' energies from the gas were set against experiments, mostly for small molecules on silicon and metals, r²SCAN+rVV10 was off by 0.38 eV on average (70% of their mean size), and too low in 16. On the same structures the error was 0.30 eV (55%) in rev-vdW-DF2, 0.28 eV (51%) in RPBE. RPBE has no dispersion term, so can put a state that dispersion binds, as it does a large adsorbed molecule, far too high. The methods' agreement is therefore also counted without it."}, {"for": ["bare Co(0001)", "bare Rh(111)"], "about": "Plane-wave PAW DFT on slabs in the DFT code, with no zero-point terms. A learned potential proposed the structures, r²SCAN+rVV10 converged them, and any other method is a single point on those. This sort of step hasn't been checked against measurements. Where 17 of our saddles' energies from the gas were set against experiments, mostly for small molecules on silicon and metals, r²SCAN+rVV10 was off by 0.38 eV on average (70% of their mean size), and too low in 16. On the same structures the error was 0.30 eV (55%) in rev-vdW-DF2, 0.28 eV (51%) in RPBE. The methods' agreement is therefore also counted without them."}], "members": [{"member": "bare Al(111)", "note": "No path was found."}, {"member": "bare Co(0001)", "r²SCAN+rVV10": 0.15, "rev-vdW-DF2": 0.19, "RPBE": 0.35}, {"member": "bare Cu(111)", "r²SCAN+rVV10": 0.29, "rev-vdW-DF2": 0.35, "RPBE": 0.53}, {"member": "bare Ir(111)", "note": "Its own record says why its value may be off, so it's left out here."}, {"member": "bare Mo(110)", "r²SCAN+rVV10": 0.22, "rev-vdW-DF2": 0.15, "RPBE": 0.33}, {"member": "bare Pt(111)", "note": "Its own record lists a doubt.", "r²SCAN+rVV10": 0.41, "rev-vdW-DF2": 0.42, "RPBE": 0.54}, {"member": "bare Rh(111)", "note": "Its value was withheld."}, {"member": "bare Ru(0001)", "note": "Its own record says why its value may be off, so it's left out here."}, {"member": "bare Ta(110)", "note": "Its own record lists a doubt. The program warned of one of its states in rev-vdW-DF2 and RPBE.", "r²SCAN+rVV10": 0.42, "rev-vdW-DF2": 0.38, "RPBE": 0.51}, {"member": "bare W(110)", "note": "Only a later part of the step has a saddle."}], "agreement": {"margin": 0.03, "rev-vdW-DF2 against r²SCAN+rVV10": {"on_each_member's_sign": {"agree": 5, "disagree": 0}, "on_each_pair's_order": {"agree": 7, "disagree": 1, "too_close_to_tell": 2}, "mean_difference": 0.0, "mean_absolute_difference_as_percent_of_the_mean_size": 14.8, "mean_absolute_difference_in_changes_between_members_as_percent_of_their_mean_size": 46.6}, "RPBE against r²SCAN+rVV10": {"on_each_member's_sign": {"agree": 5, "disagree": 0}, "on_each_pair's_order": {"agree": 6, "disagree": 0, "too_close_to_tell": 4}, "mean_difference": 0.154, "mean_absolute_difference_as_percent_of_the_mean_size": 51.7, "mean_absolute_difference_in_changes_between_members_as_percent_of_their_mean_size": 53.4}}}, {"quantity": "the largest rise on the whole way from the reactants to the products, any desorption included, in eV", "methods_and_checks": [{"for": ["bare Al(111)", "bare Cu(111)", "bare Ir(111)", "bare Mo(110)", "bare Pt(111)", "bare Ru(0001)", "bare Ta(110)", "bare W(110)"], "about": "Plane-wave PAW DFT on slabs in the DFT code, with no zero-point terms. A learned potential proposed the structures, r²SCAN+rVV10 converged them, and any other method is a single point on those. This sort of step hasn't been checked against measurements. Where 17 of our saddles' energies from the gas were set against experiments, mostly for small molecules on silicon and metals, r²SCAN+rVV10 was off by 0.38 eV on average (70% of their mean size), and too low in 16. On the same structures the error was 0.30 eV (55%) in rev-vdW-DF2, 0.28 eV (51%) in RPBE. RPBE has no dispersion term, so can put a state that dispersion binds, as it does a large adsorbed molecule, far too high. The methods' agreement is therefore also counted without it."}, {"for": ["bare Co(0001)", "bare Rh(111)"], "about": "Plane-wave PAW DFT on slabs in the DFT code, with no zero-point terms. A learned potential proposed the structures, r²SCAN+rVV10 converged them, and any other method is a single point on those. This sort of step hasn't been checked against measurements. Where 17 of our saddles' energies from the gas were set against experiments, mostly for small molecules on silicon and metals, r²SCAN+rVV10 was off by 0.38 eV on average (70% of their mean size), and too low in 16. On the same structures the error was 0.30 eV (55%) in rev-vdW-DF2, 0.28 eV (51%) in RPBE. The methods' agreement is therefore also counted without them."}], "members": [{"member": "bare Al(111)", "note": "No path was found."}, {"member": "bare Co(0001)", "r²SCAN+rVV10": 0.15, "rev-vdW-DF2": 0.19, "RPBE": 0.35}, {"member": "bare Cu(111)", "r²SCAN+rVV10": 0.29, "rev-vdW-DF2": 0.35, "RPBE": 0.53}, {"member": "bare Ir(111)", "note": "Its own record says why its value may be off, so it's left out here."}, {"member": "bare Mo(110)", "r²SCAN+rVV10": 0.22, "rev-vdW-DF2": 0.15, "RPBE": 0.33}, {"member": "bare Pt(111)", "note": "Its own record lists a doubt.", "r²SCAN+rVV10": 0.41, "rev-vdW-DF2": 0.42, "RPBE": 0.54}, {"member": "bare Rh(111)", "note": "Its value was withheld."}, {"member": "bare Ru(0001)", "note": "Its own record says why its value may be off, so it's left out here."}, {"member": "bare Ta(110)", "note": "Its own record lists a doubt. The program warned of one of its states in rev-vdW-DF2 and RPBE.", "r²SCAN+rVV10": 0.42, "rev-vdW-DF2": 0.38, "RPBE": 0.51}, {"member": "bare W(110)", "note": "Only a later part of the step has a saddle."}], "agreement": {"margin": 0.03, "rev-vdW-DF2 against r²SCAN+rVV10": {"on_each_member's_sign": {"agree": 5, "disagree": 0}, "on_each_pair's_order": {"agree": 7, "disagree": 1, "too_close_to_tell": 2}, "mean_difference": 0.0, "mean_absolute_difference_as_percent_of_the_mean_size": 14.8, "mean_absolute_difference_in_changes_between_members_as_percent_of_their_mean_size": 46.6}, "RPBE against r²SCAN+rVV10": {"on_each_member's_sign": {"agree": 5, "disagree": 0}, "on_each_pair's_order": {"agree": 6, "disagree": 0, "too_close_to_tell": 4}, "mean_difference": 0.154, "mean_absolute_difference_as_percent_of_the_mean_size": 51.7, "mean_absolute_difference_in_changes_between_members_as_percent_of_their_mean_size": 53.4}}}, {"quantity": "the reaction energy, in eV", "methods_and_checks": [{"for": ["bare Al(111)", "bare Cu(111)", "bare Ir(111)", "bare Mo(110)", "bare Pt(111)", "bare Ru(0001)", "bare Ta(110)", "bare W(110)"], "about": "Plane-wave PAW DFT on slabs in the DFT code, with no zero-point terms. A learned potential proposed the structures, r²SCAN+rVV10 converged them, and any other method is a single point on those. This sort of step hasn't been checked against measurements. Where 17 of our saddles' energies from the gas were set against experiments, mostly for small molecules on silicon and metals, r²SCAN+rVV10 was off by 0.38 eV on average (70% of their mean size), and too low in 16. On the same structures the error was 0.30 eV (55%) in rev-vdW-DF2, 0.28 eV (51%) in RPBE. RPBE has no dispersion term, so can put a state that dispersion binds, as it does a large adsorbed molecule, far too high. The methods' agreement is therefore also counted without it."}, {"for": ["bare Co(0001)", "bare Rh(111)"], "about": "Plane-wave PAW DFT on slabs in the DFT code, with no zero-point terms. A learned potential proposed the structures, r²SCAN+rVV10 converged them, and any other method is a single point on those. This sort of step hasn't been checked against measurements. Where 17 of our saddles' energies from the gas were set against experiments, mostly for small molecules on silicon and metals, r²SCAN+rVV10 was off by 0.38 eV on average (70% of their mean size), and too low in 16. On the same structures the error was 0.30 eV (55%) in rev-vdW-DF2, 0.28 eV (51%) in RPBE. The methods' agreement is therefore also counted without them."}], "members": [{"member": "bare Al(111)", "r²SCAN+rVV10": 0.13, "rev-vdW-DF2": 0.17, "RPBE": 0.23}, {"member": "bare Co(0001)", "r²SCAN+rVV10": -0.31, "rev-vdW-DF2": -0.16, "RPBE": 0.09}, {"member": "bare Cu(111)", "r²SCAN+rVV10": 0.0, "rev-vdW-DF2": 0.17, "RPBE": 0.38}, {"member": "bare Ir(111)", "note": "Its own record says why its value may be off, so it's left out here."}, {"member": "bare Mo(110)", "r²SCAN+rVV10": -0.98, "rev-vdW-DF2": -0.89, "RPBE": -0.6}, {"member": "bare Pt(111)", "note": "Its own record lists a doubt. In RPBE another of its products lies lower.", "r²SCAN+rVV10": -0.05, "rev-vdW-DF2": 0.09, "RPBE": 0.32}, {"member": "bare Rh(111)", "note": "Its value was withheld."}, {"member": "bare Ru(0001)", "note": "Its own record says why its value may be off, so it's left out here."}, {"member": "bare Ta(110)", "note": "Its own record lists a doubt. The program warned of one of its states in rev-vdW-DF2 and RPBE.", "r²SCAN+rVV10": -1.33, "rev-vdW-DF2": -1.18, "RPBE": -0.92}, {"member": "bare W(110)", "note": "Its own record lists a doubt.", "r²SCAN+rVV10": -0.88, "rev-vdW-DF2": -0.82, "RPBE": -0.52}], "agreement": {"margin": 0.03, "rev-vdW-DF2 against r²SCAN+rVV10": {"on_each_member's_sign": {"agree": 5, "disagree": 1, "too_close_to_tell": 1}, "on_each_pair's_order": {"agree": 20, "disagree": 0, "too_close_to_tell": 1}, "mean_difference": 0.114, "mean_absolute_difference_as_percent_of_the_mean_size": 21.7, "mean_absolute_difference_in_changes_between_members_as_percent_of_their_mean_size": 8.8}, "RPBE against r²SCAN+rVV10": {"on_each_member's_sign": {"agree": 4, "disagree": 2, "too_close_to_tell": 1}, "on_each_pair's_order": {"agree": 19, "disagree": 2}, "mean_difference": 0.343, "mean_absolute_difference_as_percent_of_the_mean_size": 65.2, "mean_absolute_difference_in_changes_between_members_as_percent_of_their_mean_size": 14.2}}}]}